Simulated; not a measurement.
{"material": "amorphous Si₉₅Zr₅ oxynitride with 59% N", "nominal_atomic_percent": {"N": 35.81, "O": 24.89, "Si": 37.34, "Zr": 1.97}, "how_its_cells_were_made": "The learned potential PET-MAD-S 1.6 cooled 6 melts of about 100 atoms (starting temperature 3600 to 4300 K) at 79 to 94 K/ps, with its pressure corrected to DFT's, to 45% of their starting temperature, and then to 300 K in a few ps. VASP, in r²SCAN+rVV10 without spin, then relaxed each glass's atoms and volume at 0 K. Springs kept the hot anions from pairing. So fast a quench leaves more disorder than a real glass has, and the composition may really crystallise or unmix.", "cell": "Number 2 of 6. One cell's values scatter about the glass's.", "atoms_in_the_cell": {"N": 36, "O": 26, "Si": 38, "Zr": 2}, "structure": {"method": "A learned potential's quench, last relaxed in r²SCAN+rVV10 by our DFT code.", "cubic_cell_side_angstrom": 10.724, "positions_angstrom": {"N": [[7.8, 0.66, 8.92], [3.14, 5.56, 3.45], [9.64, 5.99, 0.95], [7.9, 7.03, 10.28], [1.2, 7.8, 3.05], [1.07, 1.58, 1.26], [3.27, 6.24, 9.54], [6.26, 5.12, 4.81], [6.27, 0.55, 6.63], [9.35, 2.39, 2.73], [8.11, 7.22, 4.38], [6.87, 2.2, 4.26], [1.6, 5.78, 0.58], [2.1, 10.01, 3.11], [4.8, 0.08, 4.16], [6.05, 5.76, 8.76], [4.21, 4.95, 7.11], [3.49, 1.0, 1.7], [0.56, 4.47, 3.19], [6.48, 8.98, 2.67], [10.61, 2.77, 5.29], [3.95, 8.15, 4.2], [8.86, 1.11, 6.39], [1.16, 1.03, 6.54], [5.59, 8.71, 5.77], [8.22, 9.3, 6.18], [2.28, 3.74, 5.53], [3.26, 7.83, 1.54], [7.56, 6.83, 7.09], [2.37, 1.75, 3.87], [4.82, 2.73, 5.43], [1.72, 9.78, 0.29], [4.79, 3.67, 9.5], [7.32, 6.11, 2.25], [1.84, 8.97, 5.72], [6.61, 8.89, 8.5]], "O": [[10.46, 8.25, 10.18], [9.02, 8.32, 1.88], [9.24, 1.68, 0.16], [4.45, 5.58, 1.1], [2.86, 3.63, 1.71], [10.6, 3.77, 0.72], [2.92, 1.29, 9.82], [2.12, 3.75, 9.41], [3.4, 2.39, 7.58], [3.58, 7.4, 6.87], [10.13, 7.47, 6.45], [3.55, 10.16, 6.85], [5.69, 10.33, 0.05], [7.93, 9.7, 0.24], [10.47, 0.02, 9.37], [1.4, 6.18, 5.3], [5.21, 3.72, 2.83], [1.38, 9.28, 8.23], [7.08, 0.92, 1.86], [8.26, 0.08, 3.9], [0.8, 5.88, 8.48], [7.41, 4.29, 10.56], [10.42, 9.92, 4.68], [7.11, 3.04, 8.02], [8.75, 4.53, 4.23], [10.0, 2.29, 8.31]], "Si": [[0.65, 9.49, 9.72], [6.65, 9.55, 6.84], [5.65, 1.25, 5.17], [2.32, 2.23, 2.23], [1.81, 4.94, 4.38], [9.0, 10.48, 5.29], [9.37, 1.19, 9.39], [1.06, 9.15, 4.2], [9.32, 7.6, 0.41], [5.82, 3.55, 4.33], [3.71, 3.51, 6.43], [10.31, 1.87, 6.74], [6.94, 10.09, 9.69], [9.97, 3.54, 3.89], [0.29, 5.13, 1.49], [7.62, 5.63, 3.91], [1.76, 5.32, 9.64], [7.94, 5.64, 0.66], [10.25, 2.3, 1.24], [7.76, 7.77, 2.77], [3.7, 8.71, 5.91], [8.59, 7.64, 6.01], [3.33, 0.42, 3.3], [1.91, 10.24, 6.91], [1.95, 8.91, 1.79], [2.33, 0.67, 0.48], [3.36, 2.71, 9.17], [7.47, 1.48, 7.44], [3.2, 6.49, 0.52], [4.0, 4.62, 2.3], [2.93, 7.24, 3.19], [7.13, 7.17, 8.73], [7.92, 1.48, 3.14], [5.36, 9.12, 4.04], [6.73, 10.16, 1.35], [6.47, 4.03, 9.21], [1.54, 2.23, 5.26], [4.41, 5.25, 8.77]], "Zr": [[5.59, 6.36, 6.35], [1.28, 7.12, 6.96]]}}, "density": {"method": "The volume that VASP's r²SCAN+rVV10 gave after the learned potential's quench.", "known_error": "It was 4% from the measured density (root mean square) in 45 oxide glasses and dense films.", "g_per_cm3": 2.92}, "thermal_conductivity": {"method": "Calculated by the harmonic theory of Allen and Feldman, in r²SCAN+rVV10 without spin, by our plane-wave PAW DFT code. That relaxed the cell's atoms again at its volume, to 0.003 eV/Å, and found its force constants by perturbation theory, at 500 eV and Γ. They were interpolated to 4×4×4 wavevectors, with the long-ranged forces of the Born charges. A mode's diffusivity sums its couplings to the others by the heat flux, and we gave that sum's delta function a Gaussian's standard deviation of 1.7 meV, which is four spacings of the lower half of the modes. The modes have Bose–Einstein statistics, and the structure is frozen at every temperature. Anharmonicity, the long free paths of sound waves, any electrons' heat and a film's interfaces are left out.", "known_error": "It usually reads low, and it failed its check on films. For about 55 bulk oxide glasses at room temperature, it gave a median 0.8 of the measured value, and 0.65 to 1.1 for eight in ten. About a quarter of those were measured as diffusivities, which we multiplied by our own heat capacities. For 19 oxide and nitride films the median was 0.8 too, but that range was 0.5 to 1.6, and it predicted the changes between one laboratory's films no better than assuming none. In–Zn and In–Ga–Zn oxides read 0.45 to 0.75, and no oxide of Hf or Zr could be checked. Other temperatures are nearly unchecked, and the cold values can be much lower still, as Si₃N₄'s was at 100 K.", "cautions": ["Some of these results are doubtful; see the notes after them."], "at_300_k_w_per_m_k": 1.11, "along_x_y_and_z_at_300_k_w_per_m_k": [1.0, 1.12, 1.22], "by_temperature_w_per_m_k": {"100 K": 0.436, "150 K": 0.679, "200 K": 0.864, "250 K": 1.01, "300 K": 1.11, "400 K": 1.26, "500 K": 1.35, "600 K": 1.41}, "notes_on_the_results": {"cautions": ["In this cell, halving or doubling the Gaussian changes the value at 100 K by 11%."]}}, "dielectric_response": {"method": "Perturbation theory in r²SCAN+rVV10 by our DFT code, on a shifted 2×2×2 mesh, with the ions' part from the harmonic modes at Γ. One soft mode can dominate that part in a cell.", "known_error": "These weren't themselves checked against measurements. In 356 oxide cells both constants were a median 2% above those of a method in VASP, whose static constant erred by about 25% against measured oxides. That one was 1.6 to 1.8 times too high for five of nine films with much La or Zr, and only 0.4 to 0.6 of the four highest measured constants, those of Nb₂O₅, SrTa₂O₆, LaLuO₃ and a bismuth borate.", "electronic_dielectric_constant": 3.36, "static_dielectric_constant": 6.83, "mean_born_charges_e": {"N": -2.27, "O": -1.92, "Si": 3.22, "Zr": 4.59}}, "run_times": ["r²SCAN+rVV10 relaxation, perturbation theory with a field and Allen–Feldman sums in our DFT code (102 atoms): 262 s on 16 vCPUs (AMD EPYC)."]}